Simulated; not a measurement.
{"formula": "Zn4P6N12Se", "space_group": "I-43m", "property": "relaxed structure and formation energy", "method": {"name": "r²SCAN", "program": "dft", "known_error": "On compounds other than oxides and halides in our tests, it missed measured formation enthalpies by 0.06 eV per atom and volumes by 1.6% on average. Its competing phases and elements may have used any of our builds. Put on one zero, their energies agreed within 0.13 meV per atom in nine of ten, but about one magnetic run in fifty ended in another state."}, "notes": ["A learned potential took the relaxation's first steps, and DFT finished it. No distortion of lower symmetry was looked for, except any that an order of spins or orbitals brings, so the crystal may be unstable against one.", "The hull is built from a list of measured and predicted phases of these elements, in the same method. Most of those were relaxed by a learned potential and then loosely by DFT, which in a few left the potential's cell as it was.", "Our list of phases has no other structure of this formula, so none was compared.", "The gap in r²SCAN is typically 20 to 30% too narrow, by our tests."], "values": {"formation_energy_eV_per_atom": -0.68, "energy_above_hull_meV_per_atom": 0, "cohesive_energy_eV_per_atom": 4.43, "band_gap_eV": 4.83, "gap_is_direct": false, "least_direct_gap_eV": 4.93, "density_g_per_cm3": 4.14, "volume_Å3_per_atom": 12.1, "magnetic_order": "none", "dimensions_of_bonding": 3, "is_polar": false, "nearest_neighbours_Å": {"P–N": 1.63, "Zn–N": 2.02, "Zn–Se": 2.45}, "neighbours": {"Zn": "3 N at 2.02 Å and 1 Se at 2.45 Å [ZnN₃Se tetrahedron, angles 103 to 115°]", "P": "4 N at 1.63 Å", "N": "2 P at 1.63 Å (126° apart) and 1 Zn at 2.02 Å", "Se": "4 Zn at 2.45 Å"}, "shortest_distances_of_other_pairs_Å": {"Zn–Zn": 3.99}, "lowest_mixture_of_other_formulas": [{"formula": "ZnP2N4", "space_group": "R-3", "share_of_atoms": 0.913, "formation_energy_eV_per_atom": -0.569, "structure_is_by_analogy": true}, {"formula": "ZnSe", "space_group": "F-43m", "share_of_atoms": 0.087, "formation_energy_eV_per_atom": -0.851, "structure_is_from": "the Materials Project"}], "energy_above_that_mixture_meV_per_atom": -86}, "measured": ["Measured: density 4.12 g/cm³ (cubic, calculated from X-ray cell)."], "structure": {"cell": {"a": 8.226}, "sites": [["Zn", "8c", 0.1716, 0.1716, 0.1716], ["P", "12d", 0.25, 0.5, 0], ["N", "24g", 0.141, 0.141, 0.4128], ["Se", "2a", 0, 0, 0]], "relaxed_in": "r²SCAN", "before_relaxation": {"source": "a calculated one from the Open Quantum Materials Database", "space_group": "I-43m", "cell": {"a": 8.242}, "sites": [["Zn", "8c", 0.1707, 0.1707, 0.1707], ["P", "12d", 0.25, 0.5, 0], ["N", "24g", 0.1409, 0.1409, 0.4123], ["Se", "2a", 0, 0, 0]]}}, "notes_on_the_results": {"notes": ["Through its 3 N and 1 Se, Zn shares corners with 3 Zn (Zn–Se–Zn 109°) and 6 P. Through its 4 N, P shares corners with 4 Zn and 4 P (P–N–P 126°).", "The formation energy is relative to hcp Zn, black P (measured enthalpies usually start from red P or else from white P, which lies higher), N₂ molecules and trigonal Se.", "The relaxed crystal is itself among the listed phases, one from OQMD.", "No moments survive from a start with parallel spins.", "The band gap is indirect, from N to Γ. The least direct gap lies at Γ."]}, "run_times": {"relaxation_and_ground_state": ["The learned potential PET-MAD, first guess at the structure, which DFT may not use (23 atoms): 11 s on 4 vCPUs (AMD EPYC).", "r²SCAN single point, 2 runs (23 atoms): 16 s (6×6×6 k-mesh) and 19 s (32 k-points, spin-polarised) on 4 vCPUs (AMD EPYC).", "r²SCAN relaxation (23 atoms, 32 k-points, 5 steps): 17 s on 4 vCPUs (AMD EPYC).", "r²SCAN single point with band energies, 2 runs (23 atoms, 32 k-points): 13 s (bands at 7 k-points) and 18 s (bands at 19 k-points) on 4 vCPUs (AMD EPYC).", "Together these used 6.3 vCPU-minutes."]}}